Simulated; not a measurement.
{"formula": "LaSi2P6", "space_group": "Cmc2_1", "property": "point defect", "of": {"defect": "S on P's site", "site": ["P", "8b", 0.2053, 0.1233, 0.0386]}, "method": {"name": "r²SCAN supercell at one k-point, searched from several starting structures in PBEsol, corrected for its size, and set against HSE06's band edges", "program": "VASP 6.6.1, with our DFT code for the band edges and the permittivity, and pydefect 0.10.1 for the correction", "known_error": "Twenty donors' levels were 0.15 eV from measured ones on average, but the seven deeper than 0.1 eV were 0.4 off and the worst 1.4; formation energies were 0.5 eV off for Schottky and Frenkel pairs, nearly all in halides, and a like calculation of neutral oxygen vacancies was 0.8 eV off."}, "notes": ["Charges from +1 to −1 were calculated, in a supercell of 72 atoms whose images lie 10.2 Å apart. There, at one mean-value k-point, away from Γ, VASP relaxed 13 defect structures with PBEsol, and then, with r²SCAN, the best at each charge that the defect held. A relaxation stops, often at its first step in the second functional, once it is predicted to gain under 4 meV more in the first or 8 meV in the second, and that gain is counted. One that runs out of steps may have up to 50 meV left. The size correction (after Kumagai and Oba) uses a static permittivity of 13.4 to 15.2 by axis. Of three sites it is on the one that is lowest at a charge of +1, by 0.75 and 1.69 eV in PBEsol. Its other charges were started only there, and on another site its levels may differ. Of the 16 sites that P has, only three were calculated.", "Only the nearest neighbours are listed, so longer bonds may be left out."], "caution": "Some of these results are doubtful; see the notes after them.", "values": {"host_band_gap_eV": 1.46, "stable_charges": [1, -1], "transition_levels": [{"charges": "+1/-1", "above_valence_band_eV": 1.26, "below_conduction_band_eV": 0.19}], "formation_energy_with_fermi_level_at_valence_band_top_eV": {"+1": 0.32, "-1": 2.85}, "formation_energy_with_fermi_level_in_mid_gap_eV": 1.05, "growth_for_these_energies": {"favours_the_defect": "most", "chemical_potentials_from_elements_at_0_K_eV": {"S": -1.55, "P": -0.01}, "in_equilibrium_with": ["solid SiP₂ from the Materials Project", "solid LaPS from the Materials Project"]}}, "structure": {"cell": {"a": 10.183, "b": 28.373, "c": 10.474}, "sites": [["La", "4a", 0, 0.0413, 0], ["La", "4a", 0, 0.234, 0.4611], ["La", "4a", 0, 0.31, 0.9804], ["La", "4a", 0, 0.4187, 0.575], ["Si", "8b", 0.1608, 0.0807, 0.3981], ["Si", "8b", 0.1707, 0.4336, 0.2164], ["Si", "8b", 0.1712, 0.1785, 0.1899], ["Si", "8b", 0.1772, 0.1649, 0.8569], ["P", "4a", 0, 0.0429, 0.2981], ["P", "4a", 0, 0.0774, 0.7182], ["P", "4a", 0, 0.1554, 0.7239], ["P", "4a", 0, 0.2267, 0.1732], ["P", "4a", 0, 0.3173, 0.6979], ["P", "4a", 0, 0.3455, 0.3666], ["P", "4a", 0, 0.4257, 0.9362], ["P", "4a", 0, 0.4683, 0.113], ["P", "8b", 0.1537, 0.0478, 0.5964], ["P", "8b", 0.1553, 0.3547, 0.223], ["P", "8b", 0.1604, 0.458, 0.8238], ["P", "8b", 0.1653, 0.2669, 0.6898], ["P", "8b", 0.1995, 0.4707, 0.4014], ["P", "8b", 0.2035, 0.156, 0.3953], ["P", "8b", 0.2053, 0.1233, 0.0386], ["P", "8b", 0.2063, 0.2415, 0.8851]], "relaxed_in": "r²SCAN", "starting_structure": "a calculated one from the Materials Project"}, "ground_state": {"method": "r²SCAN", "program": "our DFT code", "energy_above_hull_meV_per_atom": 0, "magnetic_order": "none"}, "notes_on_the_results": {"notes": ["Aligned by the mean electrostatic potential, HSE06's valence-band top lies 0.22 eV below r²SCAN's, and its conduction-band bottom 0.13 eV above r²SCAN's, whose gap is 1.10 eV with the supercell's settings. Unless it is said below, a deep level stays put while those edges move, so its depth changes by that edge's shift.", "The level (+1/−1) takes more than one electron at once (negative U), and there the charge 0 lies 0.13 eV higher by a hydrogen-like estimate.", "At a charge of +1, it has 2 Si at 2.25 Å, where P had 2 Si at 2.26 Å. At a charge of −1, it has 1 Si at 2.12 Å, where P had 2 Si at 2.26 Å (of which 1 Si is now 3.08 Å away), and lies 0.8 Å off the site.", "Much of the conduction-band bottom lies on La, whose 4f levels r²SCAN misplaces, so the defect's levels are less sure than usual.", "The remaining notes are on the crystal's structure and ground state.", "At its size, the gap in r²SCAN is typically 20 to 40% too narrow, by our tests, and can be under half the real one."]}, "run_times": {"this_property": ["Our DFT code, r²SCAN single point (72 atoms, 15 k-points): 26 s on 16 vCPUs (AMD EPYC).", "Our DFT code, HSE06 single point with band energies (72 atoms, 6 k-points, bands at 3 k-points): 45 min on 32 vCPUs (AMD EPYC).", "Our DFT code, r²SCAN single point with band energies (72 atoms, 15 k-points, bands at 4 k-points): 34 s on 16 vCPUs (AMD EPYC).", "Our DFT code, r²SCAN DFPT Γ-point phonons, permittivity and Born charges with their ground state (72 atoms, 3×3×3 k-mesh, further k-points of its own for the field's response): 34 min on 16 vCPUs (AMD EPYC).", "pydefect, finite-size charge corrections, 12 runs: 3 s each on 4 vCPUs (AMD EPYC), summing to 36 s.", "Its runs, timed or not, include those on the perfect crystal, and any on an element, but not those behind its hull of competing phases."]}}